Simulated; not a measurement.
{"step": "SiCl4* → SiCl3* + Cl*", "face": "hexagonal MoSi₂(10-11)", "about": "Part of a network of reactions for the thermal atomic layer deposition of MoSi2 on itself. The slab was cut from the crystal at rev-vdW-DF2's lattice (a = 4.612, c = 6.600 Å), and is 6.8 Å thick, with its lowest 45% of atoms held and Si outermost. In rev-vdW-DF2 it had the lowest surface energy, by only 0.7%, of 24 endings of 6 low-index faces that aren't polar, each in its smallest cell, at chemical potentials midway between those of the film's equilibria with its two neighbouring solids. In rev-vdW-DF2's tests of this slab with Cl, CO and an adatom, a finer k-mesh than the energies' moved an energy of adsorption by up to 0.02 eV (1.5%), a wider cell (where the site was the same) by 0.02 eV (1.3%), and more held layers by 0.03 eV (2.0%), where the percentages are of those energies' mean size. The solid MoSi2 of a cycle's reactions is the usual form, against which this one's static energy is +0.028 eV an atom in rev-vdW-DF2. The film is taken to be this form of the crystal, though it may grow in another, or be amorphous.", "method": "Plane-wave PAW DFT in our DFT code. rev-vdW-DF2 made the structures and vibrations, from starts that learned potentials proposed, and r²SCAN+rVV10, optB88-vdW and RPBE are single points on those structures. optB88-vdW is close kin to rev-vdW-DF2, so their agreement shows little, and RPBE has no dispersion, so it binds large fragments too weakly. A star marks what is adsorbed. Each fragment is alone in its cell on a clean face, where a film that grows is crowded and rough. Energies are electronic, with no zero-point energy unless they say so. The slab is Mo18Si42, with its lowest 27 atoms held, in a cell of 1.07 nm² by 25 Å, with a dipole correction. Its k-mesh is 2×2 shifted for structures and 3×3 for energies, which are extrapolated from a Gaussian smearing of 0.2 eV. Each energy had a search for lower electronic states. rev-vdW-DF2's also tested for a magnet, and the other methods have spin only where it found one. Wavenumbers are with the slab held still, so by the reduced mass the stretch of a bond to one of its atoms is too low, by up to about half where that atom is much the lighter. Reactants and products are each at their lowest found, and apart, from runs that aren't among those timed here. For a metal complex that any cycle doses, a whole silane, H2, O2, O3 and N2O, that is only among the forms in which it lands from the gas. Free molecules and solids were relaxed in rev-vdW-DF2 too, in cells and meshes of their own, and each method has one cutoff for them and the slab. Atoms count as bonded within 1.22 times the sum of their covalent radii plus 0.1 Å, and hollows of different stacking aren't told apart.", "search": "The learned potential PET-MAD began 18 scans and 40 guesses with the bonds half made, and refined the lowest, which it also tried at 24 other places. Another learned potential climbed from 32 copies of the lowest tops. DFT tried 3 of the lowest paths, and a lower one may exist. Moves between sites and conformers are taken to be faster than the step. One calculator jumped between all these structures, which is the likely cause of any warning on its trajectory's energy.", "known_errors": ["Against 15 barriers of small molecules on Ru, Rh, Ir and NiAl, derived from measurements (three are those of functionals that match molecular beams, one of them RPBE), the mean absolute error was 0.41 eV (46% of the mean size) in rev-vdW-DF2, 0.50 (55%) in r²SCAN+rVV10, 0.35 (39%) in optB88-vdW and 0.16 (18%) in RPBE. On average rev-vdW-DF2 put the 7 from the gas 0.56 eV (77%) too low, the 5 splittings on the surface 0.29 eV (31%) too low and the 3 recombinations 0.28 eV (22%) too high. In rev-vdW-DF2, 29 differences between them of over 0.2 eV (0.87 on average) were 58% off, and 86% had the right sign. So rev-vdW-DF2 missed our pass mark (0.2 eV and 25%, with differences under 50% off and 85% right in sign). RPBE met it. Trends between faces are barely tested. No measured case had a halogen, a precursor or a large ligand, or was on Mo or a silicide.", "A random 162 steps were searched again on PET-MAD alone, about three times as hard and from another seed. In rev-vdW-DF2 its top was over 0.1 eV lower (about 14% of a typical barrier) in 24, and that much higher in 11. Only 10 of the lower ones were converged saddles that lead to the products, and those were at most 0.5 eV lower.", "As a test of the program alone, VASP made r²SCAN+rVV10 single points on the same structures for 1099 steps of smaller fragments without spin. Its barriers differed from our DFT code's by a mean 0.004 eV (0.6% of their mean size), and by at most 0.03."], "outcome": "The top is a saddle that was converged on DFT's forces, with a negative curvature along its mode. DFT relaxations from its two sides gave the structures before and after it. Those could stop at 0.05 eV/Å, so either may be a shelf and no true minimum.", "top_above_the_reactants_eV": {"rev-vdW-DF2": 0.79, "r²SCAN+rVV10": 0.92, "optB88-vdW": 0.85, "RPBE": 1.1, "range": "0.31 eV, 34% of their mean size (0.13 eV without RPBE)"}, "top_above_the_free_molecule_eV": {"rev-vdW-DF2": 0.37, "r²SCAN+rVV10": 0.48, "optB88-vdW": 0.31, "RPBE": 1.32, "range": "1.01 eV, 163% of their mean size (0.17 eV without RPBE)", "signs": "agree"}, "reaction_energy_eV": {"rev-vdW-DF2": -0.81, "r²SCAN+rVV10": -0.85, "optB88-vdW": -0.78, "RPBE": -0.29, "range": "0.56 eV, 82% of their mean size (0.07 eV without RPBE)", "signs": "agree"}, "rates": {"about": "By transition-state theory, at kT/h over the highest in free energy of the top and the two sides, with no tunnelling, diffusion or count of equivalent paths. Where two fragments meet, a constant is per site, and is to be multiplied by both coverages. The adsorbate's atoms vibrate harmonically on a rigid slab, with imaginary modes and those under 50 cm⁻¹ raised to that, which understates the entropy of what is loosely bound.", "°C": [200, 300, 400], "forward": {"rev-vdW-DF2_zero_point_change_to_the_top_eV": -0.03, "rev-vdW-DF2_prefactor_over_the_top_at_300_°C_per_s": "1.4e+12", "log10_rate_constant_per_s": {"rev-vdW-DF2": [4.0, 5.4, 6.4], "r²SCAN+rVV10": [2.7, 4.3, 5.5], "optB88-vdW": [3.3, 4.9, 6.0], "RPBE": [0.7, 2.7, 4.1], "range": [3.3, 2.7, 2.3], "range_without_RPBE": [1.3, 1.1, 0.9]}}, "backward": {"rev-vdW-DF2_zero_point_change_to_the_top_eV": -0.01, "rev-vdW-DF2_prefactor_over_the_top_at_300_°C_per_s": "6.3e+12", "log10_rate_constant_per_s": {"rev-vdW-DF2": [-4.2, -1.2, 0.9], "r²SCAN+rVV10": [-5.9, -2.6, -0.3], "optB88-vdW": [-4.5, -1.5, 0.7], "RPBE": [-1.9, 0.7, 2.5], "range": [4.0, 3.3, 2.8], "range_without_RPBE": [1.7, 1.4, 1.2]}}, "from_the_gas": {"about": "Of an ideal gas that is trapped at every collision, and then either leaves or takes this step, on 15 sites a nm².", "collisions_per_site_and_s_at_10_Pa": [6200.0, 5600.0, 5200.0], "log10_chance_per_collision": {"rev-vdW-DF2": [-7.8, -7.0, -6.3], "r²SCAN+rVV10": [-9.0, -7.9, -7.1], "optB88-vdW": [-7.3, -6.5, -5.9], "RPBE": [-18.0, -15.3, -13.4], "range": [10.7, 8.8, 7.5], "range_without_RPBE": [1.7, 1.4, 1.2]}}}, "in_rev-vdW-DF2": {"apart": {"SiCl4*": "no bond to the slab", "Cl*": "Cl to 1 Mo and 1 Si", "SiCl3*": "Si to 1 Si"}, "along_the_path": {"before": {"eV_against_the_top_on_the_structures_mesh": -0.79, "parting_Si2–Cl4_Å": 2.04, "bonded": "no bond to the slab"}, "top": {"eV_against_the_top_on_the_structures_mesh": 0.0, "parting_Si2–Cl4_Å": 2.24, "bonded": "Si to 1 Si; Cl to 1 Si"}, "after": {"eV_against_the_top_on_the_structures_mesh": -1.21, "parting_Si2–Cl4_Å": 3.65, "bonded": "Si to 1 Si; Cl to 1 Si"}}, "at_the_top": {"bonds_to_the_slab_Å": {"Si2–Si(s)": [2.7], "Cl4–Si(s)": [2.5]}, "own_bonds_Å": {"Cl1–Si2": 2.09, "Si2–Cl3": 2.1, "Si2–Cl4": 2.24, "Si2–Cl5": 2.07}, "bader_charge_e": -0.32, "bader_charges_e": {"Cl1": -0.71, "Si2": 2.48, "Cl3": -0.7, "Cl4": -0.66, "Cl5": -0.72}, "work_function_eV": {"clean": 5.07, "with_it": 5.61}, "largest_move_of_a_slab_atom_Å": 0.14, "wavenumbers_cm-1": "80i 27 29 39 65 70 122 144 189 211 235 277 432 467 539", "structure_Å": "Cl1 0.00 0.00 2.67; Si2 1.13 1.76 2.65; Cl3 0.71 2.35 4.62; Cl4 0.30 3.70 1.93; Cl5 3.20 1.68 2.80; Si(s) 1.26 1.29 0.00; Si(s) 0.10 3.64 -0.56"}}, "notes": ["SiCl4* is taken as it lands from the gas, with no full bond from its Si to the slab. A form with one may be much lower, and may be the one in which it lands on another face.", "In RPBE the reactant lies above the free molecule at this structure, so that method's rates here mean little."], "run_times": ["a search for a fragment's poses with the learned potential PET-MAD (65 atoms): 369 s on 16 vCPUs (AMD EPYC).", "a search for a step's saddles with the learned potential PET-MAD (65 atoms): 786 s on 16 vCPUs (Intel Xeon).", "rev-vdW-DF2 search for a saddle and its ends in our DFT code, with the learned potential PET-MAD choosing the steps (65 atoms): 476 s on 16 vCPUs (AMD EPYC).", "rev-vdW-DF2 relaxation of a slab in our DFT code (60 atoms): 35 s on 16 vCPUs (Intel Xeon).", "rev-vdW-DF2 single point on a slab in our DFT code, with a search for lower electronic states, 3 runs (60 to 65 atoms): 21 to 199 s each on 16 vCPUs (AMD EPYC, Intel Xeon).", "r²SCAN+rVV10 single point on a slab in our DFT code, with a search for lower electronic states, 2 runs (60 to 65 atoms): 77 to 94 s each on 16 vCPUs (AMD EPYC, Intel Xeon).", "optB88-vdW single point on a slab in our DFT code, with a search for lower electronic states, 2 runs (60 to 65 atoms): 25 to 38 s each on 16 vCPUs (AMD EPYC, Intel Xeon).", "RPBE single point on a slab in our DFT code, with a search for lower electronic states, 2 runs (60 to 65 atoms): 27 to 33 s each on 16 vCPUs (Intel Xeon).", "searches for saddles and their ends with a learned potential, and not DFT (65 atoms): 27 s on one shared H100.", "rev-vdW-DF2 force constants of an adsorbate by finite differences in our DFT code (65 atoms): 287 s on 16 vCPUs (AMD EPYC)."]}